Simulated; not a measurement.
{"material": "amorphous In₇₇Sn₁₇Ga₆ oxide", "family": "amorphous oxide semiconductors", "design": {"base": "In", "second": "Sn", "second_percent": 17, "third": "Ga", "third_percent": 6, "fourth": null, "fourth_percent": 0}, "nominal_atomic_percent": {"Ga": 2.32, "In": 29.79, "O": 61.32, "Sn": 6.58}, "method": "One cell of this glass, which learned potentials quenched from the melt and DFT then relaxed. One cell's values scatter about the glass's. Springs kept the hot anions from pairing. So fast a quench leaves more disorder than a real glass has, and the composition may really crystallise or unmix. VASP then calculated the cells in r²SCAN+rVV10 at one k-point, without spin. A cell counts as relaxed if no force is over 0.15 eV/Å. A learned potential proposes how the ions follow a strain or a field, and directions in which it slides are pinned. That can leave one cell's modulus a fifth too high. The moduli are Voigt's averages, an upper bound. Neighbours are counted within 1.32 times the cation's usual distance to its three nearest anions, and their means are over the cations. The mean bond length averages each kind of bond's median. The formation energy is from the elements' crystals and molecules, whose runs had their own cutoff and k-meshes, with no correction. The electrons' responses are plain r²SCAN's. ε∞ is from our DFT code, by perturbation theory on a 3×3×3 mesh, with the cells as VASP had relaxed them. The ions' part of κ is VASP's, with Born charges from a finite field at one k-point. The spectrum is VASP's, of independent electrons on a 3×3×3 mesh, with the empty bands raised by HSE06's shift. Tauc's line is fitted where α is 30,000 to 200,000 per cm, and no gap is given where it ends well below the cells' lowest transitions. The index is at 633 nm, from our DFT code's ε∞, with that spectrum's dispersion.", "check_against_measurements": {"summary": "Against measurements on dense films and bulk glasses of oxides and oxynitrides, this method's mean error, and its root-mean-square error in a change, were: density 1% low and 5% (45 cases); Young's modulus 18% low and 21% (29 cases); index 1% high and 3% (34 cases); dielectric constant κ 3% low and 37% (76 cases); Tauc gap 13% low and 23% (31 cases, and 1 with no value). Over amorphous materials of all sorts, they were 1% high and 2% for 50 bond lengths, and 1% high and 13% for 53 coordination numbers. No formation energy or thermal conductivity was compared. Those cases had ε∞ from VASP's finite field at one k-point, so the index and κ with our DFT code's ε∞ haven't been compared with measurements.", "properties": {"density": {"bar": "met", "least_change_taken_as_resolved": "12%"}, "Young's modulus": {"bar": "missed, with an error in a change of 21% (23% among films), against a bar of 11% and 64% for predicting no change", "least_change_taken_as_resolved": "26%"}, "refractive index": {"bar": "missed, with an error in a change of 4.1% among films, against a bar of 3.5% and 19% for predicting no change", "least_change_taken_as_resolved": "7%"}, "dielectric constant κ": {"bar": "missed, with an error in a change of 37% (45% among films), against a bar of 15% and 90% for predicting no change", "least_change_taken_as_resolved": "57%"}, "mean bond length": {"bar": "missed, with an error in a change of 2.7% among films, against a bar of 2% and 22% for predicting no change", "least_change_taken_as_resolved": "4%"}, "mean coordination number": {"bar": "missed, with an error in a change of 13% (15% among films), against a bar of 10% and 69% for predicting no change", "least_change_taken_as_resolved": "17%"}}}, "atoms_in_the_cell": {"Ga": 2, "In": 30, "O": 62, "Sn": 7}, "density_g_per_cm3": 6.922, "youngs_modulus_gpa": 114.712, "mean_coordination": 5.795, "mean_bond_length_angstrom": 2.142, "formation_energy_ev_per_atom": -1.803, "static_dielectric_constant": 16.827, "refractive_index": 2.202, "bulk_modulus_gpa": 112.758, "shear_modulus_gpa": 43.11, "electronic_dielectric_constant": 4.534, "hse06_gap_between_levels_at_gamma_ev": 1.93, "failures": [], "structure_from_the_learned_potential": {"cubic_cell_side_angstrom": 10.91, "positions_angstrom": {"Ga": [[5.618, 9.131, 7.943], [4.369, 2.888, 2.808]], "In": [[8.394, 3.782, 8.595], [0.937, 9.653, 3.349], [8.307, 3.963, 5.312], [5.618, 10.751, 5.008], [3.138, 3.2, 8.149], [0.083, 2.127, 7.062], [0.847, 7.112, 0.805], [8.844, 0.487, 5.114], [3.129, 8.26, 5.15], [6.679, 4.908, 2.738], [3.742, 10.622, 2.029], [6.203, 10.024, 0.069], [2.879, 7.956, 9.062], [8.691, 9.429, 2.164], [8.625, 10.035, 8.046], [10.796, 1.786, 3.06], [1.751, 4.97, 3.356], [6.805, 7.531, 4.932], [4.3, 7.301, 2.216], [7.47, 1.622, 2.527], [5.478, 2.546, 10.722], [1.775, 2.162, 0.703], [3.388, 5.036, 0.027], [2.677, 1.385, 5.18], [1.694, 5.708, 6.45], [0.442, 4.668, 9.332], [0.597, 9.29, 6.71], [6.916, 6.744, 0.075], [5.986, 1.845, 7.427], [8.627, 6.928, 7.669]], "O": [[0.612, 3.56, 2.128], [8.017, 0.268, 0.986], [9.748, 5.289, 8.167], [10.736, 9.061, 1.382], [4.348, 2.537, 6.221], [6.626, 3.855, 7.444], [7.203, 8.494, 6.944], [8.587, 8.127, 3.816], [10.831, 6.276, 2.532], [4.415, 1.051, 3.703], [7.819, 5.16, 0.961], [5.742, 5.971, 5.947], [2.954, 3.31, 4.139], [10.065, 0.042, 6.742], [4.795, 7.421, 8.222], [3.689, 4.94, 7.099], [10.908, 0.995, 0.799], [0.647, 1.879, 5.027], [9.038, 2.76, 1.38], [2.114, 7.676, 6.975], [4.587, 10.502, 7.017], [4.91, 6.465, 0.369], [1.915, 0.622, 2.539], [9.968, 8.427, 7.903], [1.213, 3.95, 7.446], [4.326, 9.547, 9.461], [4.599, 4.78, 3.095], [2.061, 10.177, 5.294], [10.158, 2.74, 9.368], [8.511, 6.159, 5.716], [7.423, 2.243, 9.747], [8.783, 4.976, 3.458], [10.484, 5.597, 0.06], [4.794, 4.276, 9.508], [9.034, 2.752, 6.786], [2.025, 6.166, 9.676], [2.057, 3.5, 10.024], [1.941, 8.64, 10.897], [8.873, 2.25, 4.004], [7.292, 10.766, 3.675], [7.198, 6.058, 8.989], [2.801, 8.692, 3.039], [0.301, 5.235, 4.968], [6.404, 3.635, 4.532], [2.31, 0.487, 10.464], [3.007, 6.096, 4.764], [5.1, 8.78, 4.863], [2.514, 6.055, 1.693], [0.336, 8.173, 4.836], [3.608, 3.076, 1.126], [6.211, 6.908, 3.006], [9.836, 10.732, 9.667], [4.522, 1.69, 8.94], [6.101, 2.972, 1.871], [10.043, 10.726, 3.456], [6.817, 10.193, 8.986], [7.135, 0.515, 6.375], [1.583, 9.767, 8.554], [7.72, 8.552, 0.464], [2.12, 1.394, 7.46], [5.047, 9.145, 1.575], [5.119, 0.741, 0.748]], "Sn": [[9.697, 4.673, 1.641], [4.552, 4.483, 5.166], [9.931, 6.695, 4.304], [0.656, 10.176, 10.61], [3.228, 0.11, 8.638], [5.493, 5.551, 7.963], [9.181, 1.491, 10.681]]}}, "structure_relaxed_by_dft": {"cubic_cell_side_angstrom": 10.906, "positions_angstrom": {"Ga": [[5.614, 9.126, 7.942], [4.363, 2.883, 2.806]], "In": [[8.389, 3.786, 8.599], [0.937, 9.659, 3.352], [8.294, 3.961, 5.307], [5.612, 10.746, 5.013], [3.136, 3.195, 8.137], [0.078, 2.124, 7.057], [0.848, 7.12, 0.824], [8.836, 0.477, 5.108], [3.126, 8.259, 5.142], [6.677, 4.908, 2.715], [3.732, 10.611, 2.006], [6.21, 10.018, 0.076], [2.882, 7.95, 9.069], [8.702, 9.423, 2.157], [8.618, 10.041, 8.032], [10.792, 1.79, 3.069], [1.753, 4.97, 3.358], [6.806, 7.53, 4.924], [4.298, 7.284, 2.23], [7.455, 1.626, 2.528], [5.467, 2.542, 10.717], [1.765, 2.166, 0.697], [3.378, 5.031, 0.027], [2.681, 1.382, 5.176], [1.695, 5.717, 6.454], [0.445, 4.667, 9.319], [0.598, 9.291, 6.712], [6.907, 6.745, 0.067], [5.998, 1.839, 7.441], [8.622, 6.927, 7.663]], "O": [[0.613, 3.563, 2.129], [8.014, 0.268, 0.994], [9.746, 5.292, 8.164], [10.732, 9.058, 1.367], [4.356, 2.521, 6.221], [6.626, 3.852, 7.435], [7.2, 8.49, 6.937], [8.586, 8.138, 3.818], [10.814, 6.286, 2.529], [4.412, 1.043, 3.693], [7.828, 5.162, 0.942], [5.752, 5.963, 5.941], [2.954, 3.313, 4.149], [10.065, 0.046, 6.735], [4.794, 7.408, 8.227], [3.688, 4.934, 7.086], [10.905, 0.99, 0.797], [0.652, 1.885, 5.029], [9.033, 2.76, 1.376], [2.119, 7.684, 6.982], [4.577, 10.494, 7.007], [4.908, 6.436, 0.384], [1.912, 0.632, 2.545], [9.964, 8.428, 7.902], [1.209, 3.946, 7.434], [4.325, 9.544, 9.457], [4.589, 4.795, 3.086], [2.061, 10.176, 5.293], [10.156, 2.737, 9.367], [8.509, 6.154, 5.712], [7.415, 2.24, 9.742], [8.778, 4.975, 3.45], [10.507, 5.585, 0.063], [4.789, 4.275, 9.5], [9.023, 2.754, 6.791], [2.025, 6.16, 9.661], [2.055, 3.493, 10.011], [1.958, 8.638, 0.002], [8.864, 2.246, 4.011], [7.275, 10.763, 3.683], [7.198, 6.052, 8.983], [2.79, 8.681, 3.033], [0.305, 5.245, 4.97], [6.394, 3.62, 4.513], [2.323, 0.482, 10.477], [3.004, 6.106, 4.761], [5.098, 8.771, 4.862], [2.506, 6.05, 1.689], [0.324, 8.179, 4.842], [3.597, 3.075, 1.124], [6.219, 6.906, 3.003], [9.828, 10.726, 9.659], [4.517, 1.685, 8.944], [6.096, 2.98, 1.856], [10.034, 10.719, 3.451], [6.818, 10.191, 8.989], [7.143, 0.496, 6.395], [1.567, 9.768, 8.566], [7.731, 8.545, 0.461], [2.109, 1.386, 7.461], [5.032, 9.121, 1.551], [5.128, 0.739, 0.761]], "Sn": [[9.695, 4.671, 1.636], [4.556, 4.484, 5.16], [9.925, 6.697, 4.303], [0.659, 10.17, 10.603], [3.222, 0.111, 8.637], [5.491, 5.543, 7.956], [9.176, 1.488, 10.678]]}}, "run_times": ["r²SCAN response to a field in our DFT code, 4 runs (98 to 101 atoms): 32 s each on one H100."]}